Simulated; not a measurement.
{"material": "amorphous Tm₀.₉Mg₀.₁O₁.₄₅ on 4H-SiC", "family": "amorphous insulators on GaN and silicon carbide", "design": {"channel": "4H-SiC", "host": "Tm", "guest": "Mg", "share": 0.1, "nitrogen": 0}, "what": "one cell of amorphous Tm₀.₉Mg₀.₁O₁.₄₅", "formula": "Mg4Tm36O58", "method": "Quenched from the melt with the learned potential PET-MAD, which also gave the vibrations, and relaxed with its cell in r²SCAN (our DFT code). The gap with vibrations is from one snapshot, so its difference from the gap at rest is noisy. A gap is at Γ. It passes over one filled level for every 20 anions, and up to as many empty ones that are spread over fewer than ten atoms. The optical permittivity is from r²SCAN in VASP.", "check_against_measurements": {"summary": "Barriers for holes were compared with 18 photoemission values from three groups, mostly of simple oxides on GaN. A change of insulator within one group's values was 0.63 eV off, against 1.03 eV for predicting no change, but among the metal oxides alone it was hardly better than predicting no change. Barriers for electrons failed the same check (1.6 eV off, no better than no change), and oxynitrides, the interface's own dipole and the other properties are unchecked.", "properties": {"barrier for holes": {"bar": "missed, with an error in a change of 0.63 eV, where 0.5 was allowed and predicting no change gives 1.03", "least_change_taken_as_resolved": "0.65 eV"}}, "failed": {"barrier for electrons": "an error in a change of 1.63 eV, against a bar of 0.50 and 1.60 for predicting no change"}}, "known_limit": "Against 12 measured cases on GaN and SiC, ten of this method's conduction edges were within about 0.8 eV, as often high as low. MgO's was about 3 eV too low, and that of an oxide of Al and Ti 1.5 eV too high. So a change in the barrier for electrons between insulators was no better than predicting none. Where our DFT code holds a lanthanide's 4f shell in the core, it uses pslibrary's PAW files with an added f projector. That projector was set by agreement with VASP, so a repeat in VASP isn't wholly independent.", "caveats": ["The learned potential treated Tm as Lu. DFT has Tm with its 4f shell in the core, so the edges leave out any 4f levels.", "By our own rule, a cell is partly crystallised if its cations' strongest Bragg peak is over half a perfect crystal's. Glassy ones have 0.15 to 0.4 of it, and some lie between.", "The hybrid's gaps of these glasses can miss those of real films by about 2 eV either way. Silica's is 9.9 eV against a measured 8.9 (Afanas'ev and Stesmans, 2000), and MgO's barriers on GaN are 2.3 eV for holes and 0.1 for electrons, against a measured 1.2 and 2.8 (Supardan and colleagues, 2019)."], "quench_ps": 14.1, "partly_crystallised": false, "density_g_cm3": 8.645, "optical_permittivity_zz": 3.698, "gap_ev": {"r2scan": 3.888, "hse06": 4.894, "dielectric_dependent_pbe0": 5.812, "dielectric_dependent_pbe0_with_vibrations": 5.544}, "cations": {"Mg": {"anions_around": 4.25, "median_bond_angstrom": 1.986}, "Tm": {"anions_around": 6.222, "median_bond_angstrom": 2.237}}, "largest_force_left_ev_angstrom": 0.022, "structure_from_learned_potential": {"lattice_angstrom": [[11.069, 0.0, 0.0], [0.0, 11.069, 0.0], [0.0, 0.0, 11.069]], "sites_fractional": [["O", 0.85, 0.4115, 0.8218], ["Tm", 0.8984, 0.0502, 0.0211], ["Tm", 0.635, 0.1577, 0.9047], ["Tm", 0.4042, 0.6803, 0.8534], ["O", 0.6251, 0.3293, 0.9902], ["O", 0.6308, 0.4827, 0.6769], ["Tm", 0.6158, 0.103, 0.6128], ["Tm", 0.2108, 0.1258, 0.0299], ["Tm", 0.6693, 0.4703, 0.8691], ["Tm", 0.3483, 0.0667, 0.7598], ["O", 0.7465, 0.7159, 0.5383], ["O", 0.0884, 0.4577, 0.7919], ["Tm", 0.2252, 0.6133, 0.1052], ["Tm", 0.0534, 0.326, 0.5178], ["O", 0.9783, 0.8673, 0.0214], ["O", 0.7217, 0.9369, 0.6479], ["O", 0.3328, 0.5299, 0.7385], ["O", 0.2598, 0.9622, 0.4253], ["Tm", 0.4555, 0.9703, 0.0334], ["O", 0.2393, 0.9095, 0.6965], ["Tm", 0.4039, 0.1272, 0.3971], ["Mg", 0.6104, 0.8663, 0.7733], ["O", 0.8778, 0.4721, 0.2433], ["O", 0.9845, 0.9329, 0.6926], ["O", 0.7291, 0.7377, 0.186], ["Tm", 0.9846, 0.267, 0.8694], ["O", 0.9814, 0.2377, 0.6748], ["O", 0.7501, 0.748, 0.8295], ["O", 0.4376, 0.033, 0.574], ["Tm", 0.3767, 0.8504, 0.5677], ["O", 0.0015, 0.2429, 0.3465], ["O", 0.2367, 0.7288, 0.5153], ["Tm", 0.7539, 0.3717, 0.1349], ["O", 0.5435, 0.5876, 0.943], ["O", 0.3323, 0.4747, 0.0188], ["O", 0.4222, 0.2996, 0.2792], ["Tm", 0.7951, 0.3402, 0.6503], ["O", 0.2404, 0.2384, 0.4368], ["O", 0.6211, 0.261, 0.7356], ["O", 0.3288, 0.2589, 0.7497], ["Tm", 0.133, 0.0984, 0.3458], ["Tm", 0.9556, 0.5672, 0.8905], ["O", 0.1407, 0.3035, 0.0013], ["Tm", 0.8303, 0.1247, 0.366], ["O", 0.8501, 0.0005, 0.2073], ["Mg", 0.6659, 0.864, 0.493], ["O", 0.8965, 0.4395, 0.5248], ["O", 0.9571, 0.7021, 0.2937], ["Mg", 0.8853, 0.0764, 0.6864], ["O", 0.2865, 0.981, 0.9291], ["O", 0.1047, 0.0519, 0.1682], ["Tm", 0.1542, 0.5992, 0.6619], ["O", 0.1617, 0.4846, 0.2586], ["O", 0.583, 0.4625, 0.1906], ["O", 0.5269, 0.244, 0.5049], ["O", 0.7867, 0.5594, 0.007], ["O", 0.6532, 0.0165, 0.0454], ["O", 0.5042, 0.8156, 0.1615], ["Tm", 0.0314, 0.3749, 0.1688], ["O", 0.1799, 0.7748, 0.2294], ["O", 0.0283, 0.7065, 0.7816], ["O", 0.4146, 0.1766, 0.0048], ["O", 0.716, 0.2544, 0.2821], ["O", 0.4938, 0.7534, 0.6836], ["Tm", 0.1272, 0.6445, 0.3749], ["Tm", 0.1171, 0.8739, 0.8712], ["Tm", 0.3525, 0.8376, 0.2883], ["Tm", 0.5889, 0.3685, 0.3674], ["O", 0.0051, 0.7024, 0.5357], ["Tm", 0.672, 0.9261, 0.215], ["Tm", 0.555, 0.642, 0.2578], ["O", 0.0613, 0.0845, 0.911], ["Tm", 0.6623, 0.7252, 0.9968], ["O", 0.6611, 0.549, 0.3969], ["Tm", 0.0068, 0.8752, 0.2136], ["O", 0.8209, 0.1264, 0.8516], ["Tm", 0.101, 0.8822, 0.5487], ["Tm", 0.2527, 0.3968, 0.8634], ["O", 0.6654, 0.0047, 0.3913], ["Tm", 0.5717, 0.6201, 0.5572], ["O", 0.3615, 0.6198, 0.2697], ["O", 0.5337, 0.0347, 0.7955], ["O", 0.5095, 0.7812, 0.425], ["O", 0.1613, 0.4853, 0.5051], ["O", 0.2389, 0.7234, 0.942], ["O", 0.3929, 0.0204, 0.2258], ["Tm", 0.3043, 0.425, 0.3754], ["O", 0.8996, 0.2595, 0.0596], ["O", 0.517, 0.826, 0.9184], ["O", 0.0008, 0.9811, 0.4113], ["Tm", 0.8656, 0.7816, 0.6814], ["Tm", 0.8484, 0.5942, 0.4224], ["Mg", 0.8814, 0.6237, 0.1512], ["O", 0.7915, 0.1685, 0.5543], ["Tm", 0.4658, 0.3636, 0.6516], ["O", 0.4496, 0.4758, 0.4916], ["O", 0.0371, 0.5537, 0.0607], ["Tm", 0.4556, 0.3487, 0.0917]]}, "structure_after_r2scan": {"lattice_angstrom": [[11.208, 0.248, 0.248], [0.248, 10.95, 0.118], [0.248, 0.118, 11.135]], "sites_fractional": [["O", 0.858, 0.4175, 0.8167], ["Tm", 0.907, 0.0614, 0.0255], ["Tm", 0.6332, 0.1628, 0.9011], ["Tm", 0.4099, 0.6685, 0.8739], ["O", 0.6337, 0.3379, 0.9844], ["O", 0.6295, 0.4826, 0.682], ["Tm", 0.6204, 0.0989, 0.6066], ["Tm", 0.2125, 0.1154, 0.0375], ["Tm", 0.6834, 0.4931, 0.8684], ["Tm", 0.3423, 0.0679, 0.7532], ["O", 0.7375, 0.7082, 0.5351], ["O", 0.0966, 0.4522, 0.8001], ["Tm", 0.2166, 0.6165, 0.1092], ["Tm", 0.0583, 0.3214, 0.5095], ["O", 0.9729, 0.8654, 0.0191], ["O", 0.705, 0.9181, 0.6494], ["O", 0.3412, 0.5284, 0.7481], ["O", 0.2686, 0.9632, 0.429], ["Tm", 0.4574, 0.9758, 0.0242], ["O", 0.227, 0.9183, 0.693], ["Tm", 0.401, 0.1291, 0.4076], ["Mg", 0.5773, 0.8727, 0.762], ["O", 0.8765, 0.4702, 0.2438], ["O", 0.9696, 0.9282, 0.6897], ["O", 0.7244, 0.7411, 0.1851], ["Tm", 0.9963, 0.2752, 0.8668], ["O", 0.9881, 0.2387, 0.6727], ["O", 0.776, 0.689, 0.8261], ["O", 0.4423, 0.0212, 0.5785], ["Tm", 0.367, 0.8454, 0.5674], ["O", 0.0096, 0.24, 0.3406], ["O", 0.2299, 0.7271, 0.5157], ["Tm", 0.7592, 0.3779, 0.1295], ["O", 0.5579, 0.5984, 0.9735], ["O", 0.3409, 0.4895, 0.013], ["O", 0.4295, 0.2959, 0.2825], ["Tm", 0.7984, 0.3369, 0.6548], ["O", 0.2384, 0.2347, 0.4327], ["O", 0.6255, 0.2536, 0.7254], ["O", 0.3305, 0.2614, 0.7493], ["Tm", 0.1468, 0.0897, 0.3244], ["Tm", 0.9555, 0.5755, 0.8886], ["O", 0.1492, 0.3006, 0.0107], ["Tm", 0.8426, 0.1228, 0.366], ["O", 0.8422, 0.0011, 0.2101], ["Mg", 0.6518, 0.8593, 0.4914], ["O", 0.8942, 0.4334, 0.5191], ["O", 0.9515, 0.6985, 0.2926], ["Mg", 0.8969, 0.086, 0.697], ["O", 0.2934, 0.9815, 0.9229], ["O", 0.0739, 0.0549, 0.1557], ["Tm", 0.169, 0.5916, 0.6673], ["O", 0.1595, 0.483, 0.2634], ["O", 0.584, 0.4583, 0.1953], ["O", 0.5173, 0.2393, 0.508], ["O", 0.7946, 0.5564, 0.0202], ["O", 0.6533, 0.011, 0.0401], ["O", 0.4989, 0.84, 0.171], ["Tm", 0.0347, 0.3723, 0.1729], ["O", 0.172, 0.7765, 0.2363], ["O", 0.0452, 0.7077, 0.7767], ["O", 0.4281, 0.1859, 0.0054], ["O", 0.7279, 0.2548, 0.2831], ["O", 0.4809, 0.7474, 0.6905], ["Tm", 0.1158, 0.6449, 0.3839], ["Tm", 0.118, 0.8746, 0.868], ["Tm", 0.3395, 0.8393, 0.2852], ["Tm", 0.591, 0.363, 0.3677], ["O", 0.9947, 0.7085, 0.5326], ["Tm", 0.6695, 0.9327, 0.2174], ["Tm", 0.5541, 0.6435, 0.2521], ["O", 0.0691, 0.0848, 0.9056], ["Tm", 0.6798, 0.738, 0.9932], ["O", 0.6554, 0.546, 0.393], ["Tm", 0.9981, 0.8737, 0.2128], ["O", 0.826, 0.1384, 0.8562], ["Tm", 0.0945, 0.8834, 0.5502], ["Tm", 0.2593, 0.3928, 0.8757], ["O", 0.6583, 0.0096, 0.3973], ["Tm", 0.566, 0.6171, 0.5565], ["O", 0.361, 0.6191, 0.2652], ["O", 0.5253, 0.0417, 0.8004], ["O", 0.5034, 0.7774, 0.4245], ["O", 0.1626, 0.4823, 0.5095], ["O", 0.2424, 0.7313, 0.9499], ["O", 0.3196, 0.0325, 0.2015], ["Tm", 0.3093, 0.431, 0.3745], ["O", 0.9106, 0.268, 0.0565], ["O", 0.5237, 0.8229, 0.9185], ["O", 0.0109, 0.9775, 0.3985], ["Tm", 0.8574, 0.7749, 0.6703], ["Tm", 0.8388, 0.5855, 0.4141], ["Mg", 0.8858, 0.6236, 0.1513], ["O", 0.7999, 0.1603, 0.5572], ["Tm", 0.4693, 0.3644, 0.6574], ["O", 0.4475, 0.4757, 0.4949], ["O", 0.0408, 0.5568, 0.0589], ["Tm", 0.4642, 0.3572, 0.0917]]}, "run_times": ["r²SCAN and HSE06 on the channel's crystal in our DFT code (8 atoms): 8 s on 16 vCPUs (Intel Xeon).", "melt, quench and vibrations of the glass with PET-MAD, 6 runs (98 atoms): 1,657 to 2,097 s each on 4 vCPUs (AMD EPYC).", "r²SCAN relaxation of the glass in our DFT code, 6 runs (98 atoms): 132 to 425 s each on 16 vCPUs (AMD EPYC, Intel Xeon).", "levels of the glass in our DFT code, once with HSE06 and twice with dielectric-dependent PBE0, 6 runs (98 atoms): 225 to 449 s each on 16 vCPUs (AMD EPYC, Intel Xeon).", "melt and quench of the insulator on the channel with PET-MAD, 10 runs (273 atoms): 746 to 1,688 s each on 16 vCPUs (AMD EPYC, Intel Xeon).", "r²SCAN relaxation of the stack in our DFT code, 10 runs (369 atoms): 211 to 372 s each on 16 vCPUs (AMD EPYC, Intel Xeon)."]}